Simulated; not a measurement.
{"formula": "TiGeO4", "space_group": "P2_1/c", "property": "point defect", "of": {"defect": "interstitial Ge"}, "method": {"name": "HSE06 supercell at one k-point, with the atoms held where r²SCAN left them after a search in PBEsol, and corrected for its size", "program": "VASP 6.6.1, with our DFT code for the band gap and the permittivities, and pydefect 0.10.1 for the correction"}, "notes": ["Charges from +4 to 0 were calculated, in a supercell of 96 atoms whose images lie 10.7 Å apart. There, at one mean-value k-point, away from Γ, VASP relaxed 19 defect structures with PBEsol, and then, with r²SCAN, the best at each charge that the defect held. A relaxation stops, often at its first step in the second functional, once it is predicted to gain under 4 meV more in the first or 8 meV in the second, and that gain is counted. One that runs out of steps may have up to 50 meV left. The size correction (after Kumagai and Oba) uses a static permittivity of 33 to 188 by axis.", "Each charge's spin was chosen at a k-point that splits degenerate levels, and in PBEsol unless another came close there, so a higher one may be the true one. Only its likeliest places were calculated, so a lower one may have been missed. Only the nearest neighbours are listed, so longer bonds may be left out.", "In such a compound of Ti, HSE06's gap may be too wide as well as too narrow, and the levels' depths err with it.", "The remaining notes are on the crystal's structure and ground state.", "The gap in r²SCAN is typically 20 to 30% too narrow, by our tests."], "caution": "Some of these results are doubtful; see the notes after them.", "values": {"host_band_gap_eV": 3.22, "stable_charges": null, "transition_levels": [{"charges": "+4/+3", "above_valence_band_eV": 2.96, "below_conduction_band_eV": 0.26}, {"charges": "+3/+2", "above_valence_band_eV": 3.21, "below_conduction_band_eV": 0.01}, {"charges": "+2/+1", "above_valence_band_eV": null, "below_conduction_band_eV": null}, {"charges": "+1/0", "above_valence_band_eV": null, "below_conduction_band_eV": null}]}, "structure": {"cell": {"a": 5.373, "b": 4.492, "c": 5.347, "beta": 113.47}, "sites": [["Ti", "2a", 0, 0, 0], ["Ge", "2d", 0.5, 0, 0.5], ["O", "4e", 0.1603, 0.1864, 0.3554], ["O", "4e", 0.3534, 0.7023, 0.6571]], "relaxed_in": "r²SCAN", "starting_structure": "a calculated one from the Alexandria database"}, "ground_state": {"method": "r²SCAN", "program": "our DFT code", "energy_above_hull_meV_per_atom": 46, "magnetic_order": "none"}, "notes_on_the_results": {"notes": ["VASP then ran HSE06 on three of the defect's structures and on the perfect cell, with the atoms held. Those are the states that were stable in r²SCAN or might become so, and the hybrid hasn't tested any other charge. The valence-band top is the perfect cell's highest level, moved by r²SCAN's step from its k-point to the true top, and the gap of 3.2 eV is HSE06's by our DFT code.", "As the Fermi level rises through the gap, the defect's charge seems to go from +4 to +3, then +2, then +1, then 0. (+4/+3) lies 2.96 eV above the valence-band top and 0.26 eV below the conduction-band bottom. (+3/+2) lies 3.21 eV above the valence-band top and 0.01 eV below the conduction-band bottom. (+2/+1) isn't settled: at a charge of +1, its electron might trap itself in so polar a crystal, and no distortion that would trap it was calculated. (+1/0) isn't settled: at a charge of +1, its electron might trap itself in so polar a crystal, and no distortion that would trap it was calculated. It isn't known whether the defect can turn negative.", "Counting from the valence-band top, the study from r²SCAN's energies, in the same gap, has (+4/+3) at 2.94 eV; (+3/+2) unsettled at 3.19 eV; (+2/+1) not settled; (+1/0) not settled. That study's energy at a charge of +3 isn't plain r²SCAN's, whose self-interaction tends to spread a carrier. The trapped electron's energy is taken from its orbital, as calculated in the same structure without that carrier. Not all of that study's levels are settled.", "At a charge of +2, it has 4 O at 1.77 to 1.95 Å, and one Ge atom has moved 1.1 Å away from it. At a charge of +3, with one unpaired electron and 85% of the atoms' spin on one Ti, it has 6 O at 1.80 to 1.96 Å. At a charge of +4, it has 6 O at 1.78 to 1.96 Å."], "on_the_method": {"known_error": "This sort of defect wasn't checked systematically, but donors' levels deeper than 0.1 eV were 0.3 eV from measured ones on average, and anion vacancies' 0.5 eV."}}, "run_times": {"this_property": ["Our DFT code, r²SCAN single point (12 atoms, 72 k-points): 7 s on 4 vCPUs (Intel Xeon).", "Our DFT code, HSE06 single point with band energies (12 atoms, 90 k-points, bands at 1 k-point): 43 s on 16 vCPUs (Intel Xeon).", "Our DFT code, r²SCAN single point with band energies (12 atoms, 160 k-points, bands at 4 k-points): 13 s on 4 vCPUs (Intel Xeon).", "Our DFT code, r²SCAN DFPT Γ-point phonons, permittivity and Born charges with their ground state (12 atoms, 120 k-points, further k-points of its own for the field's response): 38 s on 16 vCPUs (AMD EPYC).", "Our DFT code, r²SCAN DFPT Γ-point phonons with their ground state (12 atoms, 480 k-points): 62 s on 16 vCPUs (AMD EPYC).", "pydefect, finite-size charge corrections, 27 runs: 2 to 4 s each on 4 vCPUs, summing to 66 s.", "Its runs, timed or not, include those on the perfect crystal, and the semilocal search for the defect's structures."]}}